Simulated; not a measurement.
{"formula": "CrPSe3S", "space_group": "C2/m", "property": "altermagnetism and spin splitting", "method": {"name": "r²SCAN+rVV10", "program": "dft", "known_error": "Its classing of a given order agreed with a second analysis for all 137 antiferromagnets in our tests, so it is as sure as the calculated order and structure."}, "notes": ["The remaining notes are on the crystal's structure and ground state.", "Without a U, the gap in r²SCAN+rVV10 of a compound with moments on an open d shell can be several times too narrow.", "r²SCAN+rVV10 can choose the wrong magnetic order, or give one to a crystal that really has none."], "structure": {"cell": {"a": 11.249, "b": 7.478, "c": 6.41, "beta": 92.38}, "sites": [["Cr", "4g", 0, 0.2486, 0], ["P", "4i", 0.2905, 0, 0.1606], ["Se", "4i", 0.3721, 0, 0.8448], ["Se", "8j", 0.1341, 0.2581, 0.696], ["S", "4i", 0.1052, 0, 0.1846]], "relaxed_in": "r²SCAN+rVV10", "starting_structure": "a calculated one from the Open Quantum Materials Database"}, "values": {"is_altermagnet": false, "largest_spin_moment_within_a_sphere_μB": 2.84}, "ground_state": {"method": "r²SCAN+rVV10", "program": "dft", "energy_above_hull_meV_per_atom": 12, "magnetic_order": "antiferromagnetic"}, "notes_on_the_results": {"notes": ["In the calculated order, spins are parallel out to 5.62 Å, and opposed in all of the Cr–Cr pairs at 6.41 Å and in none at 6.75 Å. The real crystal's pattern can be another.", "It isn't an altermagnet, since a translation takes one spin's atoms to the other's, which makes the two spins' bands the same at every k-point. None of the orders that were searched is one."]}}